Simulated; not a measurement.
{"material": "amorphous Al₈₂Ti₁₃Ta₅ oxide", "nominal_atomic_percent": {"Al": 31.36, "O": 61.76, "Ta": 1.91, "Ti": 4.97}, "how_its_cells_were_made": "The learned potential PET-MAD-S 1.6 cooled 6 melts of about 102 atoms (starting temperature 2900 to 3200 K) at 65 to 71 K/ps, with its pressure corrected to DFT's, to 45% of their starting temperature, and then to 300 K in a few ps. VASP, in r²SCAN+rVV10 without spin, then relaxed each glass's atoms and volume at 0 K. Springs kept the hot anions from pairing. So fast a quench leaves more disorder than a real glass has, and the composition may really crystallise or unmix.", "cell": "Number 4 of 6. One cell's values scatter about the glass's.", "atoms_in_the_cell": {"Al": 32, "O": 63, "Ta": 2, "Ti": 5}, "structure": {"method": "A learned potential's quench, last relaxed in r²SCAN+rVV10 by our DFT code.", "cubic_cell_side_angstrom": 10.151, "positions_angstrom": {"Al": [[4.18, 7.59, 5.06], [9.02, 2.95, 2.15], [6.52, 0.79, 8.47], [4.25, 1.21, 10.01], [6.69, 9.02, 3.12], [7.0, 4.86, 2.92], [9.87, 0.85, 9.85], [2.01, 9.63, 5.31], [8.93, 2.46, 7.21], [7.01, 8.67, 5.92], [7.5, 1.23, 4.38], [2.38, 6.17, 0.77], [1.75, 3.17, 0.98], [0.85, 4.69, 8.55], [4.34, 3.78, 1.42], [8.48, 9.0, 8.31], [1.75, 1.97, 7.59], [0.2, 8.39, 0.83], [7.49, 7.15, 0.72], [6.43, 5.64, 6.18], [0.57, 0.54, 2.43], [3.33, 5.0, 6.94], [1.31, 7.98, 8.35], [9.97, 5.62, 2.2], [5.19, 3.86, 4.6], [4.25, 8.58, 10.04], [3.8, 9.9, 7.77], [2.26, 3.15, 3.89], [7.54, 0.36, 1.02], [9.61, 4.91, 5.12], [4.78, 6.68, 2.27], [0.03, 1.57, 4.96]], "O": [[5.05, 9.9, 9.04], [0.37, 6.31, 7.99], [7.86, 5.37, 10.02], [9.76, 3.25, 5.84], [2.93, 6.43, 5.97], [6.57, 4.99, 4.58], [5.02, 8.29, 3.33], [3.68, 5.74, 8.48], [5.36, 3.9, 2.81], [0.1, 9.21, 9.12], [2.9, 1.08, 8.56], [0.17, 3.96, 1.65], [6.53, 6.34, 2.08], [3.48, 2.65, 0.38], [3.98, 10.07, 1.06], [3.53, 7.68, 1.35], [3.04, 8.51, 8.63], [4.08, 5.49, 0.98], [6.99, 0.61, 2.73], [3.95, 6.08, 3.77], [1.5, 9.22, 1.96], [0.36, 9.84, 4.33], [6.56, 5.67, 7.96], [7.98, 8.48, 4.34], [0.1, 1.74, 8.28], [7.39, 2.41, 8.12], [1.5, 6.19, 2.37], [1.62, 1.17, 6.02], [1.39, 4.53, 4.62], [2.02, 3.79, 7.46], [2.54, 8.18, 4.22], [9.41, 9.95, 1.36], [8.66, 8.05, 6.75], [8.67, 2.06, 0.57], [8.96, 1.9, 3.53], [6.15, 2.31, 4.83], [2.76, 3.7, 2.36], [3.71, 2.79, 4.83], [6.99, 9.6, 7.41], [4.88, 4.56, 6.25], [5.64, 3.98, 10.02], [3.75, 9.38, 6.05], [6.2, 10.02, 4.92], [7.02, 8.78, 1.36], [0.99, 1.53, 0.87], [0.17, 6.66, 4.77], [8.19, 7.54, 9.21], [8.87, 4.93, 3.45], [5.58, 7.35, 9.94], [3.39, 0.37, 3.89], [8.07, 0.18, 9.4], [5.8, 7.35, 5.87], [1.34, 7.33, 10.1], [1.05, 8.65, 6.55], [8.34, 5.48, 6.33], [9.24, 7.08, 1.48], [4.94, 1.21, 7.08], [6.14, 1.56, 0.05], [7.52, 3.7, 1.7], [8.64, 1.08, 5.88], [9.25, 4.08, 8.5], [1.71, 4.66, 10.06], [1.18, 1.86, 3.54]], "Ta": [[7.46, 3.46, 9.87], [4.68, 1.07, 5.25]], "Ti": [[8.53, 5.97, 8.18], [3.25, 9.22, 2.54], [9.75, 8.3, 5.27], [5.22, 5.7, 9.3], [2.1, 6.22, 4.21]]}}, "density": {"method": "The volume that VASP's r²SCAN+rVV10 gave after the learned potential's quench.", "known_error": "It was 4% from the measured density (root mean square) in 45 oxide glasses and dense films.", "g_per_cm3": 3.93}, "thermal_conductivity": {"method": "Calculated by the harmonic theory of Allen and Feldman, in r²SCAN+rVV10 without spin, by our plane-wave PAW DFT code. That relaxed the cell's atoms again at its volume, to 0.003 eV/Å, and found its force constants by perturbation theory, at 500 eV and Γ. They were interpolated to 4×4×4 wavevectors, with the long-ranged forces of the Born charges. A mode's diffusivity sums its couplings to the others by the heat flux, and we gave that sum's delta function a Gaussian's standard deviation of 1.5 meV, which is four spacings of the lower half of the modes. The modes have Bose–Einstein statistics, and the structure is frozen at every temperature. Anharmonicity, the long free paths of sound waves, any electrons' heat and a film's interfaces are left out.", "known_error": "It usually reads low, and it failed its check on films. For about 55 bulk oxide glasses at room temperature, it gave a median 0.8 of the measured value, and 0.65 to 1.1 for eight in ten. About a quarter of those were measured as diffusivities, which we multiplied by our own heat capacities. For 19 oxide and nitride films the median was 0.8 too, but that range was 0.5 to 1.6, and it predicted the changes between one laboratory's films no better than assuming none. In–Zn and In–Ga–Zn oxides read 0.45 to 0.75, and no oxide of Hf or Zr could be checked. Other temperatures are nearly unchecked, and the cold values can be much lower still, as Si₃N₄'s was at 100 K.", "cautions": ["Some of these results are doubtful; see the notes after them."], "at_300_k_w_per_m_k": 1.45, "along_x_y_and_z_at_300_k_w_per_m_k": [1.46, 1.42, 1.49], "by_temperature_w_per_m_k": {"100 K": 0.506, "150 K": 0.839, "200 K": 1.11, "250 K": 1.31, "300 K": 1.45, "400 K": 1.64, "500 K": 1.75, "600 K": 1.82}, "notes_on_the_results": {"cautions": ["In this cell, halving or doubling the Gaussian changes the value at 100 K by 11%."]}}, "dielectric_response": {"method": "Perturbation theory in r²SCAN+rVV10 by our DFT code, on a shifted 2×2×2 mesh, with the ions' part from the harmonic modes at Γ. One soft mode can dominate that part in a cell.", "known_error": "These weren't themselves checked against measurements. In 356 oxide cells both constants were a median 2% above those of a method in VASP, whose static constant erred by about 25% against measured oxides. That one was 1.6 to 1.8 times too high for five of nine films with much La or Zr, and only 0.4 to 0.6 of the four highest measured constants, those of Nb₂O₅, SrTa₂O₆, LaLuO₃ and a bismuth borate.", "electronic_dielectric_constant": 3.45, "static_dielectric_constant": 12.1, "mean_born_charges_e": {"Al": 2.97, "O": -2.03, "Ta": 5.33, "Ti": 4.44}}, "run_times": ["r²SCAN+rVV10 relaxation, perturbation theory with a field and Allen–Feldman sums in our DFT code (102 atoms): 402 s on 16 vCPUs (AMD EPYC)."]}